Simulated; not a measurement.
{"formula": "SrNi6Ga12", "space_group": "R-3m", "property": "plasma frequency and Fermi velocity", "method": {"name": "r²SCAN", "program": "The DFT code and BoltzTraP2 26.3.1", "known_error": "In our tests on 28 metals, its plasma frequencies missed the measured ones by 13% in the median and were mostly too high, most of all in the magnets Fe and FeSn, at 1.7 and 2.6 times the measured."}, "notes": ["BoltzTraP2 interpolated the bands from 1834 irreducible k-points. The sums over the Fermi surface are at 300 K, without spin–orbit coupling. The plasma frequency is Drude's, unscreened. All electrons are taken to have one mean free path λ, which isn't calculated. Correlations that make electrons heavier are left out."], "values": {"plasma_frequency_eV": 2.07, "rms_fermi_velocity_1e5_m_per_s": 3.22, "resistivity_times_mean_free_path_1e-16_ohm_m2": 40.6, "lowest_plasma_frequency_eV": 2.02, "highest_plasma_frequency_eV": 2.15, "resistivity_times_mean_free_path_along_best_axis_1e-16_ohm_m2": 37.9, "resistivity_times_mean_free_path_along_worst_axis_1e-16_ohm_m2": 42.1}, "structure": {"cell": {"a": 10.874, "c": 8.48}, "sites": [["Sr", "3a", 0, 0, 0], ["Ni", "18h", 0.1404, 0.8596, 0.5792], ["Ga", "18g", 0.3836, 0, 0.5], ["Ga", "18h", 0.0868, 0.9132, 0.3266]], "relaxed_in": "r²SCAN", "starting_structure": "a calculated one from the Alexandria database"}, "ground_state": {"method": "r²SCAN", "program": "dft", "energy_above_hull_meV_per_atom": 108, "magnetic_order": "none"}, "notes_on_the_results": {"notes": ["The plasma frequency is 2.02 eV in the ab plane and 2.15 along c, with a root mean square of 2.07. On their own k-mesh, these sums have 0.24 states per eV and atom at the Fermi level.", "The resistivity times λ is 42.1 × 10⁻¹⁶ Ω m² in the ab plane and 37.9 along c, with a harmonic mean of 40.6."]}, "run_times": {"this_property": ["r²SCAN single point with band energies, 10 runs (19 atoms, 176 k-points): from 17 s (bands at 44 k-points) to 3.6 min (bands at 917 k-points) on 16 vCPUs (Intel Xeon), summing to 15 min.", "BoltzTraP2, band interpolation and Boltzmann transport, 5 runs (19 atoms, 6 bands): from 3 s (44 irreducible k-points) to 30 s (1,834 irreducible k-points) on 4 vCPUs (AMD EPYC), summing to 44 s.", "Together these used 4.2 vCPU-hours."]}}